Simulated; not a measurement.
{"formula": "CsSn", "space_group": "I4_1/acd", "property": "spin–orbit splittings at the band edges", "method": {"name": "r²SCAN with spin–orbit coupling", "program": "dft", "known_error": "In our tests on 11 semiconductors with no atom heavier than tellurium, r²SCAN's split-off energies were typically 5% under the measured ones (in Carrier and Wei, arXiv:cond-mat/0403409), while its gaps are usually too narrow, and its spin splittings have had only one test against measurement (Sakano et al., arXiv:1205.3005)."}, "notes": ["The bands, and so the gap, were made self-consistent with spin–orbit coupling, with no atom moved.", "The crystal has an inversion, which with time reversal keeps every level twofold, so no band's spins are split."], "values": {"r²SCAN_gap_without_the_coupling_eV": 0.96, "r²SCAN_gap_with_the_coupling_eV": 0.95, "valence_top_at": "Γ", "conduction_bottom_at": "Γ", "valence_spin_splitting_meV": 0, "valence_spin_splitting_coefficient_α_eV_Å": 0, "conduction_spin_splitting_meV": 0, "conduction_spin_splitting_coefficient_α_eV_Å": 0}, "structure": {"origin_choice": 2, "cell": {"a": 12.257, "c": 20.059}, "sites": [["Cs", "16e", 0.1425, 0, 0.25], ["Cs", "16f", 0.1197, 0.3697, 0.125], ["Sn", "32g", 0.0623, 0.1466, 0.427]], "relaxed_in": "r²SCAN", "starting_structure": "a measured one from the Crystallography Open Database"}, "ground_state": {"method": "r²SCAN", "program": "dft", "energy_above_hull_meV_per_atom": 0, "magnetic_order": "none"}, "notes_on_the_results": {"notes": ["Without the coupling, neither edge is a threefold level that lies clear of the other bands, so no split-off energy is given.", "The remaining notes are on the crystal's structure and ground state.", "At its size, the gap in r²SCAN is typically 20 to 40% too narrow, by our tests, and can be under half the real one."]}, "run_times": {"this_property": ["r²SCAN+SOC single point with band energies (32 atoms, 16 k-points, with a search for the band edges over many further k-points): 99 s on 16 vCPUs (Intel Xeon)."]}}